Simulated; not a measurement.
{"material": "amorphous Ge₃₉P₅Te₅₆", "nominal_atomic_percent": {"Ge": 39.0, "P": 5.0, "Te": 56.0}, "how_its_cells_were_made": "A learned potential (a NEP) cooled 6 melts of about 100 atoms (starting temperature 1200 K) at 0.7 to 2.1 K/ps, under 0.3 GPa, and another, PET-MAD, annealed them. VASP, in r²SCAN+rVV10 without spin, then relaxed each glass's atoms and volume at 0 K. The melts were cooled under a load, which was chosen to bring six trial glasses near their measured densities. So fast a quench leaves more disorder than a real glass has, and the composition may really crystallise or unmix.", "cell": "Number 3 of 6. One cell's values scatter about the glass's.", "atoms_in_the_cell": {"Ge": 39, "P": 4, "Te": 56}, "structure": {"method": "A learned potential's quench, last relaxed in r²SCAN+rVV10 by our DFT code.", "cubic_cell_side_angstrom": 14.671, "positions_angstrom": {"Ge": [[2.89, 4.69, 10.66], [14.11, 9.29, 2.97], [13.26, 4.23, 8.28], [9.33, 10.6, 6.39], [13.65, 3.69, 4.31], [6.26, 1.36, 6.63], [12.26, 13.83, 14.11], [2.78, 10.61, 0.82], [9.46, 9.49, 11.2], [11.75, 7.33, 9.75], [2.42, 13.99, 3.28], [13.18, 12.49, 3.85], [11.91, 0.77, 1.3], [2.59, 7.57, 13.16], [8.2, 7.28, 14.24], [6.14, 9.29, 1.57], [6.84, 1.61, 13.07], [4.89, 12.23, 6.95], [10.02, 2.28, 1.11], [9.58, 5.49, 2.32], [3.5, 0.99, 12.48], [6.21, 3.74, 10.15], [11.86, 10.31, 3.4], [5.12, 6.98, 8.88], [14.35, 13.64, 12.62], [12.81, 1.73, 11.27], [8.17, 8.88, 2.97], [4.47, 3.19, 6.6], [8.04, 8.81, 7.54], [0.98, 6.07, 2.88], [6.28, 10.9, 13.18], [11.25, 6.84, 5.86], [3.19, 2.68, 2.95], [4.48, 6.7, 0.05], [13.64, 4.03, 0.38], [0.88, 12.02, 6.74], [6.68, 1.93, 2.68], [1.9, 10.74, 4.81], [1.49, 10.57, 10.68]], "P": [[1.21, 9.22, 14.14], [1.06, 10.97, 2.56], [0.35, 13.02, 2.35], [6.22, 8.5, 14.05]], "Te": [[9.6, 6.72, 8.07], [8.68, 2.33, 7.19], [13.4, 13.43, 6.26], [10.98, 4.05, 14.18], [8.28, 0.53, 0.27], [14.66, 1.74, 13.1], [4.1, 12.06, 4.24], [3.81, 8.24, 2.27], [12.86, 5.68, 2.81], [10.5, 12.2, 0.66], [2.62, 6.1, 8.41], [1.01, 8.26, 4.89], [5.7, 14.06, 12.37], [2.69, 13.57, 7.78], [8.4, 6.8, 4.51], [5.83, 8.3, 6.11], [13.93, 0.72, 9.15], [9.01, 11.49, 12.8], [7.41, 5.13, 0.77], [6.6, 14.58, 4.5], [6.0, 14.67, 8.88], [14.24, 10.03, 12.4], [9.79, 7.05, 12.17], [13.56, 6.79, 7.78], [0.28, 10.1, 8.42], [3.59, 9.15, 11.35], [2.0, 12.96, 13.8], [4.8, 3.0, 13.89], [14.05, 1.94, 2.17], [10.94, 0.07, 11.95], [14.2, 7.87, 0.73], [11.02, 13.89, 3.2], [2.43, 13.0, 10.93], [10.38, 0.08, 7.16], [2.16, 4.3, 1.14], [11.61, 10.02, 9.81], [1.96, 1.36, 4.88], [5.32, 5.79, 11.49], [1.22, 4.6, 5.25], [11.89, 3.24, 6.22], [4.13, 2.09, 9.86], [0.97, 5.76, 12.22], [3.82, 0.61, 1.42], [8.33, 11.25, 4.09], [8.33, 2.67, 11.2], [7.19, 9.7, 9.83], [6.13, 11.83, 1.05], [11.8, 9.63, 6.04], [0.82, 2.92, 8.6], [3.76, 9.78, 7.38], [9.96, 8.49, 1.13], [8.9, 12.58, 8.1], [6.47, 4.77, 7.71], [5.21, 3.98, 4.08], [11.94, 4.11, 10.56], [9.2, 2.97, 3.52]]}}, "density": {"method": "The volume that VASP's r²SCAN+rVV10 gave after the learned potential's quench.", "known_error": "It was about 4% under the measured density in 32 chalcogenide glasses and films.", "g_per_cm3": 5.31}, "thermal_conductivity": {"method": "Calculated by the harmonic theory of Allen and Feldman, in r²SCAN+rVV10 without spin, by our plane-wave PAW DFT code. That relaxed the cell's atoms again at its volume, to 0.003 eV/Å, and found its force constants by perturbation theory, at 300 eV and Γ. They were interpolated to 4×4×4 wavevectors, with the long-ranged forces of the Born charges. A mode's diffusivity sums its couplings to the others by the heat flux, and we gave that sum's delta function a Gaussian's standard deviation of 0.31 meV, which is four spacings of the lower half of the modes. The modes have Bose–Einstein statistics, and the structure is frozen at every temperature. Anharmonicity, the long free paths of sound waves, any electrons' heat and a film's interfaces are left out.", "known_error": "It usually reads low, and it failed its check on changes. For about 35 chalcogenide glasses and films at room temperature, it gave a median of about 0.75 of the measured value, and 0.6 to 1.15 for eight in ten. Most bulk selenides read about 0.7, as did Ge₂Sb₂Te₅, the best-measured film, while one laboratory's films and two Te-rich glasses mostly read high. It followed the changes among bulk Ge–Ga–Se glasses, but among like tellurides it did worse than assuming none. Other temperatures are unchecked, and many such glasses soften or crystallise below 600 K.", "at_300_k_w_per_m_k": 0.141, "along_x_y_and_z_at_300_k_w_per_m_k": [0.132, 0.135, 0.156], "by_temperature_w_per_m_k": {"100 K": 0.131, "150 K": 0.137, "200 K": 0.139, "250 K": 0.14, "300 K": 0.141, "400 K": 0.142, "500 K": 0.142, "600 K": 0.142}}, "dielectric_response": {"method": "Perturbation theory in r²SCAN+rVV10 by our DFT code, on one shifted k-point, with the ions' part from the harmonic modes at Γ. One soft mode can dominate that part in a cell.", "known_error": "These weren't checked against measurements, and defect levels in a quenched cell's gap can inflate them. In 99 chalcogenide cells the electronic constant was a median 6% above that of a method in VASP, and the static one 9%. In this cell, the program warned that the k-points may be too few for this response.", "electronic_dielectric_constant": 16.7, "static_dielectric_constant": 29.9, "mean_born_charges_e": {"Ge": 2.03, "P": -1.27, "Te": -1.32}}, "notes_on_the_results": {"remarks": ["1 of the 6 melts showed Bragg peaks at first, and ended amorphous only when cooled again, faster."]}, "run_times": ["r²SCAN+rVV10 relaxation, perturbation theory with a field and Allen–Feldman sums in our DFT code (99 atoms): 1,004 s on 16 vCPUs (AMD EPYC)."]}